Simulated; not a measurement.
{"formula": "RbAm2F8", "space_group": "C2/m", "property": "magnetic ground state among collinear orders", "method": {"name": "r²SCAN", "program": "dft", "known_error": "On compounds of Ce, Yb and the actinides in our tests, it told rightly whether a magnet has a net moment or is an antiferromagnet in 29 of 41, and gave moments to 30 of 43 that have no magnetic order."}, "notes": ["The moments are spins alone, and a site's is that within a sphere whose radius is about 0.4 of its atom's shortest bond.", "The values with spin–orbit coupling rest on a further run, with no atom moved and the spins started along c. All the others leave it out.", "Nearly all the compounds of Am from which the hull is built are copies of like elements' compounds, so a missing competing phase is likelier than usual.", "A partly filled 5f shell has several states in r²SCAN, and a calculation can end in one that is up to 0.1 eV per atom above the lowest, with another gap and another ranking of the magnetic orders. In our tests against measurement, r²SCAN bound trivalent americium too weakly, by about 0.8 eV for each Am atom, and tetravalent by 0.4. So it can make americium divalent where it really isn't.", "The moments on americium are the spins alone, without the orbital moment, which opposes the spin and is usually as large or larger. The real moments on americium, and their order, may be quite different, or they may vanish.", "r²SCAN can give a metal moments that are too large, or that the real one lacks, and can choose the wrong order."], "caution": "Some of these results are doubtful; see the notes after them.", "values": {"magnetic_order": "antiferromagnetic", "kind_of_order_is_decided_in_this_method": false, "net_moment_μB_per_formula_unit": 0.0, "site_moments_μB": {"Am": [5.02, -5.02]}, "with_spin_orbit": {"sizes_of_spin_moments_μB": {"Am": 4.83}}, "without_it_on_the_same_k_points": {"sizes_of_spin_moments_μB": {"Am": 5.02}}, "list_of_orders": [{"order": "the ground state's order (spins opposed in all of the Am–Am pairs at 3.86 Å, none at 3.91 Å and none at 4.44 Å)", "energy_meV_per_magnetic_atom": -0.8}, {"order": "parallel spins", "energy_meV_per_magnetic_atom": 0}, {"order": "spins opposed in all of the Am–Am pairs at 3.86 Å, half at 3.91 Å and none at 4.44 Å", "energy_meV_per_magnetic_atom": 1.9}, {"order": "spins opposed in none of the Am–Am pairs at 3.86 Å, half at 3.91 Å and none at 4.44 Å", "energy_meV_per_magnetic_atom": 2.8}, {"order": "spins opposed in all of the Am–Am pairs at 3.86 Å, none at 3.91 Å and all at 4.44 Å", "energy_meV_per_magnetic_atom": 12.9}]}, "structure": {"cell": {"a": 7.121, "b": 10.96, "c": 4.44, "beta": 97.8}, "sites": [["Rb", "2a", 0, 0, 0], ["Am", "4h", 0, 0.324, 0.5], ["F", "4g", 0, 0.2783, 0], ["F", "4i", 0.3922, 0, 0.247], ["F", "8j", 0.1868, 0.1484, 0.5689]], "relaxed_in": "r²SCAN", "starting_structure": "a guess, made by putting other elements into another crystal's structure, with its cell estimated from like compounds, by learned potentials and a fit to DFT's volumes"}, "ground_state": {"method": "r²SCAN", "program": "dft", "energy_above_hull_meV_per_atom": 0}, "notes_on_the_results": {"notes": ["By their coarse meshes of k-points, the list's energies can be several meV off.", "The magnetic order is undecided, since the lowest states are too close to rank with confidence. One of them has a net moment of 11.0 μB per formula unit, and the values are for another. Spins are opposed in all of the Am–Am pairs at 3.86 Å and in none at 3.91 Å. The spins form (010) layers 1.6 to 3.9 Å apart, two up and two down. The pairs that F bridges at over 140° are Am–F–Am at 4.44 Å (155°), all parallel.", "This is the lowest state found from 13 collinear starts. The list's distances and energies, per Am, are from rougher runs with fewer k-points, on the structure relaxed from parallel spins. With the full k-points, and relaxed only where that promised a gain, this state lies 0.8 meV per Am below parallel spins. Relaxing this order promised next to no gain, so its structure is the one to which the parallel start relaxed. The list leaves out further states, from +4.4 up.", "The ground state's Fermi level lies about 0.1 eV above a gap of about 0.3 eV, with 2 electrons between them for every 22 atoms, and about 0.1 eV below a gap of about 0.5 eV, with 2 holes between them for every 22 atoms. r²SCAN puts the filled 5f levels of americium too high and the empty ones too low, which can close a gap. Such salts are usually insulators, so the real crystal may well have a gap.", "Spin–orbit coupling takes the ground state's density of states at the Fermi level from 0.70 to 0.96 per eV per atom. So large a change may come from a sharp peak, and is then unreliable."]}}